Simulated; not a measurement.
{"formula": "SrGeN2", "space_group": "I-42d", "property": "piezoelectric response", "method": {"name": "r²SCAN, from the Berry phases and stresses of strained cells, the Born charges and the vibrations at Γ, at 0 K", "program": "dft", "known_error": "In our tests of r²SCAN on three crystals like wurtzite, d₃₃ was 2 to 20% from the measured one, and a soft crystal's coefficients, or those whose electrons' and atoms' parts largely cancel, can be much further off."}, "notes": ["The coefficients are the independent ones of one domain, in Voigt's notation, with x along a and y in the plane of a and b. e is for a held strain, and d for a free crystal. Both change sign in the inverted crystal.", "The remaining notes are on the crystal's structure and ground state.", "The gap in r²SCAN is typically 20 to 30% too narrow, by our tests."], "values": {"largest_longitudinal_e_C_per_m2": 1.14, "largest_longitudinal_d_pC_per_N": 12.2, "largest_shear_d_pC_per_N": 51.3, "size_of_hydrostatic_d_pC_per_N": 0.0, "largest_longitudinal_g_mV_m_per_N": 78.4, "largest_thickness_coupling_k2_percent": 4.8, "largest_shear_thickness_coupling_k2_percent": 17.3, "largest_clamped_film_e31f_C_per_m2": 2.2, "largest_harvesting_figure_GPa": 32.0, "e_C_per_m2": {"e14": 0.48, "e36": 2.01}, "d_pC_per_N": {"d14": 6.1, "d36": 51.3}, "elastic_constants_GPa": {"C11": 278, "C12": 74.1, "C13": 87.2, "C33": 121, "C44": 78.8, "C66": 39.2}}, "structure": {"cell": {"a": 5.646, "c": 7.19}, "sites": [["Sr", "4a", 0, 0, 0], ["Ge", "4b", 0, 0, 0.5], ["N", "8d", 0.3499, 0.25, 0.125]], "relaxed_in": "r²SCAN", "starting_structure": "a calculated one from the Open Quantum Materials Database"}, "ground_state": {"method": "r²SCAN", "program": "dft", "energy_above_hull_meV_per_atom": 23, "magnetic_order": "none"}, "notes_on_the_results": {"notes": ["The longitudinal e is largest in size along (x, y, z) = (0.58, 0.58, 0.58), at +1.14 C/m². Of that, −0.51 comes from the electrons with the atoms held, and +1.65 from the atoms' shifts.", "A plate's most nearly longitudinal thickness vibration has a coupling k² of up to 4.8%, with the plate's normal along (x, y, z) = (0.56, 0.56, 0.62). Along it, the static permittivity with the cell held is 14.6, and the stiffness against stretching is 215 GPa. A shear thickness vibration's k² is up to 17.3%, with the normal along (x, y, z) = (0.79, 0.00, 0.62). Its motion is along (x, y, z) = (0.00, 1.00, 0.00), with an e of 1.21 C/m² in size and a stiffness at zero field of 54.2 GPa. The static permittivity along that normal is 14.6.", "In a film that its substrate holds in the plane, the transverse coefficient e₃₁,f, which is the charge on its faces for a stretch in the plane, is up to 2.20 C/m² in size, with the film's normal along (x, y, z) = (0.46, 0.46, 0.76). With that normal, e₃₁,f is −2.20 C/m² for a stretch along (x, y, z) = (0.71, −0.71, 0.00), against +0.14 for one across that. Of the −2.20, +0.62 comes from the electrons with the atoms held, and −2.82 from the atoms' shifts. The harvesting figure e₃₁,f²/ε is up to 32.0 GPa, with the normal along (x, y, z) = (0.49, 0.49, 0.72), where e₃₁,f is 2.19 C/m² in size and the film's relative permittivity is 16.9.", "In size, the largest longitudinal d is 12.2 pC/N, along (x, y, z) = (0.58, 0.58, 0.58). The largest voltage coefficient g of a plate with electrodes on its faces, which is d over the free crystal's permittivity, both along its normal, is 78.4 mV m/N, along (x, y, z) = (0.62, 0.62, 0.47). The largest shear coefficient of any cut is 51.3 pC/N in size, with the field along c, and the shear in the plane normal to the field. The crystal isn't polar, so an equal pressure on all sides gives no polarisation.", "The remaining notes are on the crystal's structure and ground state.", "The crystal lies 23 meV per atom above another structure of this formula, one from Alexandria in space group C2/c."]}, "run_times": {"this_property": ["r²SCAN DFPT Γ-point phonons, permittivity and Born charges with their ground state (8 atoms, 72 k-points, further k-points of its own for the field's response): 46 s on 4 vCPUs (Intel Xeon).", "r²SCAN single point with Berry-phase polarisation, 5 runs (8 atoms, 5×5×5 k-mesh): 10 to 14 s each on 4 vCPUs (Intel Xeon), summing to 62 s.", "Together these used 7.2 vCPU-minutes."]}}